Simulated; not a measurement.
{"formula": "Au2InSn", "space_group": "Pmmn", "property": "surface energy and work function", "of": {"face": "(0 0 1)", "termination": "Sn, with 2 Au at 1.18 Å beneath it as cut"}, "method": {"name": "r²SCAN on a slab", "program": "dft", "known_error": "In our r²SCAN tests, work functions were 0.2 eV too low on average and up to 0.7 (37 faces of 16 crystals), and five elements' mean surface energies within 21% of measurement; compounds' are untested."}, "notes": ["The surface stress is rough: in our test on one face of a metal, it went from 0.8 to 1.9 N/m with the mesh and the thickness.", "The cut breaks 16.4 Au–Sn (2.86 Å) bonds per nm², for the two new faces together.", "The slab is bare and stoichiometric. A learned potential (PET-OMat) chose its cut and starting positions, from which r²SCAN relaxed it. A reconstruction may have been missed, and no other thickness was tried.", "The values leave out spin–orbit coupling."], "structure": {"origin_choice": 2, "cell": {"a": 4.337, "b": 5.628, "c": 7.375}, "sites": [["Au", "4e", 0.25, 0.5017, 0.2493], ["In", "2a", 0.25, 0.25, 0.584], ["Sn", "2b", 0.25, 0.75, 0.9104]], "relaxed_in": "r²SCAN", "starting_structure": "a calculated one from the Alexandria database", "slab": {"atoms": 16, "thickness_A": 14.8, "surface_cell": {"a": 4.34, "b": 5.63, "gamma": 90.0}}}, "values": {"surface_energy_J_per_m2": 0.71, "work_function_eV": 4.42, "tensile_surface_stress_averaged_over_directions_N_per_m": 0.5, "outer_atoms_move_out_from_slab_middle_A": {"Sn": -0.09}}, "ground_state": {"method": "r²SCAN", "program": "dft", "energy_above_hull_meV_per_atom": 0, "magnetic_order": "none"}, "notes_on_the_results": {"notes": ["Another cut of this face gives 0.72 J/m².", "The remaining notes are on the crystal's structure and ground state.", "The crystal's relaxation began in space group P2_1/m with 8 atoms in the primitive cell, and ended within 0.03 Å of the higher symmetry of space group Pmmn."]}, "run_times": {"this_property": ["The learned potential PET-OMat, first guess at the structure, which DFT may not use (8 atoms): 7 s on 4 vCPUs (AMD EPYC).", "The learned potential PET-OMat, screening and relaxations of candidate slabs, 3 runs (at most 112 atoms): from 58 s (1 face) to 3.2 min (14 faces) on 16 vCPUs, summing to 5.2 min.", "r²SCAN relaxation in a fixed cell, 6 runs (cell with vacuum): from 24 s (16 atoms, 63 k-points, 4 steps) to 4.0 min (48 atoms, 25 k-points, 5 steps) on 16 vCPUs (Intel Xeon), summing to 8.2 min.", "r²SCAN single point, 10 runs: from 25 s (8 atoms, 1,170 k-points) to 6.1 min (48 atoms, 49 k-points, cell with vacuum) on 16 vCPUs (Intel Xeon), summing to 14 min.", "Together these used 7.2 vCPU-hours.", "These runs were for 6 cuts of its faces together."]}}